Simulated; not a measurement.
{"formula": "Sb3AsTe6", "space_group": "P2_1/m", "property": "Seebeck coefficient against doping and temperature", "of": {"carriers": "electrons"}, "method": {"name": "Boltzmann equation at a constant relaxation time, on HSE06's bands with spin–orbit coupling, as our own script fitted them to its levels and r²SCAN's", "program": "The DFT code and BoltzTraP2 26.3.1", "known_error": "In our tests on five undoped semimetals at 300 K, it had the wrong sign in two, and missed the measured coefficients by 8 to 79 μV/K, while it gave another, Fe₂VAl, a false gap of about 1 eV. In later tests with the DFT code on ScAs and WSi₂, whose bands overlap by over 1 eV, it had the right signs, and missed their small coefficients by up to 7 μV/K. In our tests on 16 doped crystals with gaps under 1 eV in r²SCAN, it missed 66 measured coefficients by 20 μV/K in the median, and nine in ten by under 70. Our checks add no k-points between the lines that a note describes, so a value can occasionally be off by several times what they show, above all where many bands cross near an edge, as in a supercell."}, "notes": ["The undoped values hang on the gap, and the coefficient above all on the assumption that electrons and holes have the same relaxation time. At 300 K they hold only for a perfect crystal, since a real one's defects can outnumber so few carriers.", "Each mass is that of one parabolic band with as many electrons and the same conductivity or Seebeck coefficient. Those are of the electrons alone, and count the undoped crystal's own among them.", "The values without an axis are for grains of all orientations side by side. In so low a symmetry the axes are the conductivity's principal ones, which are found anew at each doping and temperature.", "While one sign of carrier conducts, the coefficient depends on how the relaxation time changes with energy, and not on its length. The second set of values has scattering in proportion to the density of states, which in doped crystals missed measurements by more, nearly always falling short, and sometimes had the wrong sign.", "The highest power factor is sought among the dopings of 10¹⁷ to 10²¹ per cm³ that give the coefficient the carriers' own sign, and leave the Fermi level within 0.5 eV of the gap.", "Doping only moves the Fermi level in the static crystal's bands, which is crude at 10²¹ per cm³. Phonon drag and polarons are left out, and whether the crystal can be so doped or so heated isn't calculated.", "The remaining notes are on the crystal's structure and ground state.", "Without spin–orbit coupling, a narrow gap in r²SCAN+rVV10 of a compound of Sb, Te, Hg or Tl can be too wide as well as too narrow."], "caution": "Some of these results are doubtful; see the notes after them.", "values": {"net_doping_per_cm3": [1e+18, 1e+19, 1e+20, 1e+21], "seebeck_coefficient_microvolt_per_K": {"300 K": [-345, -169, -41, -20], "600 K": [-200, -222, -100, -39], "900 K": [-140, -162, -147, null]}, "seebeck_coefficient_with_scattering_by_density_of_states_microvolt_per_K": {"300 K": [-275, -110, 5, -1], "600 K": [-239, -176, -24, 6], "900 K": [-170, -157, -61, 15]}, "seebeck_coefficient_by_axis_microvolt_per_K": {"best conducting": {"300 K": [-355, -176, -40, -9], "600 K": [-226, -230, -98, -27], "900 K": [-149, -168, -141, -49]}, "second": {"300 K": [-341, -165, -39, -42], "600 K": [-206, -219, -88, -62], "900 K": [-149, -165, -133, null]}, "third": {"300 K": [-292, -118, -78, null], "600 K": [null, -161, -186, null], "900 K": [null, -107, -233, null]}}, "conductivity_over_relaxation_time_1e18_per_ohm_m_s": {"300 K": [0.15, 1.4, 8.5, 31], "600 K": [0.59, 1.2, 7.5, 30], "900 K": [1.9, 2.2, 6.4, 28]}, "conductivity_over_relaxation_time_by_axis_1e18_per_ohm_m_s": {"best conducting": {"300 K": [0.29, 2.7, 18, 52], "600 K": [1.1, 2.5, 15, 50], "900 K": [3.7, 4.3, 13, 48]}, "second": {"300 K": [0.13, 1.2, 7.0, 27], "600 K": [0.48, 1.0, 5.9, 24], "900 K": [1.4, 1.7, 4.8, null]}, "third": {"300 K": [0.042, 0.3, 1.0, null], "600 K": [0.16, 0.25, 1.4, null], "900 K": [0.56, 0.6, 1.7, null]}}, "undoped_seebeck_coefficient_microvolt_per_K": {"300 K": -315, "600 K": -183, "900 K": -136}, "undoped_seebeck_coefficient_with_scattering_by_density_of_states_microvolt_per_K": {"300 K": -465, "600 K": -246, "900 K": -171}, "undoped_seebeck_coefficient_by_axis_microvolt_per_K": {"best conducting": {"300 K": -391, "600 K": -213, "900 K": -146}, "second": {"300 K": -308, "600 K": -191, "900 K": -147}, "third": {"300 K": null, "600 K": null, "900 K": null}}, "undoped_conductivity_over_relaxation_time_1e18_per_ohm_m_s": {"300 K": 0.016, "600 K": 0.55, "900 K": 1.9}, "undoped_conductivity_over_relaxation_time_by_axis_1e18_per_ohm_m_s": {"best conducting": {"300 K": 0.029, "600 K": 1.0, "900 K": 3.7}, "second": {"300 K": 0.014, "600 K": 0.44, "900 K": 1.4}, "third": {"300 K": 0.0065, "600 K": 0.16, "900 K": 0.56}}, "undoped_carriers_of_each_sign_per_cm3": {"300 K": 8.8e+16, "600 K": 4e+18, "900 K": 1.9e+19}, "fermi_level_above_the_conduction_band_bottom_eV": {"300 K": [-0.04, 0.04, 0.19, 0.47], "600 K": [-0.06, -0.01, 0.16, 0.46], "900 K": [-0.04, -0.02, 0.12, 0.44]}, "conductivity_mass_in_electron_masses": {"300 K": [0.19, 0.2, 0.33, 0.9], "600 K": [0.25, 0.26, 0.37, 0.95], "900 K": [0.36, 0.37, 0.45, 1.0]}, "seebeck_mass_in_electron_masses": {"300 K": [0.32, 0.34, 0.3, 0.67], "600 K": [0.34, 0.35, 0.39, 0.65], "900 K": [0.41, 0.41, 0.46, null]}, "highest_power_factor_over_relaxation_time_1e10_W_per_m_K2_s": {"300 K": 4.0, "600 K": 8.3, "900 K": null}, "doping_at_that_power_factor_per_cm3": {"300 K": 1e+19, "600 K": 4e+19, "900 K": null}, "seebeck_coefficient_at_that_power_factor_microvolt_per_K": {"300 K": -148, "600 K": -151, "900 K": null}, "gap_of_these_bands_eV": 0.28}, "structure": {"cell": {"a": 13.157, "b": 4.196, "c": 13.163, "beta": 112.34}, "sites": [["Sb", "2e", 0.0626, 0.25, 0.3101], ["Sb", "2e", 0.4157, 0.25, 0.8566], ["Sb", "2e", 0.6474, 0.25, 0.5666], ["As", "2e", 0.8007, 0.25, 0.0378], ["Te", "2e", 0.0518, 0.25, 0.9119], ["Te", "2e", 0.249, 0.25, 0.2529], ["Te", "2e", 0.399, 0.25, 0.0683], ["Te", "2e", 0.4418, 0.25, 0.6136], ["Te", "2e", 0.768, 0.25, 0.2225], ["Te", "2e", 0.8678, 0.25, 0.5258]], "relaxed_in": "r²SCAN+rVV10", "starting_structure": "a calculated one from the Alexandria database"}, "ground_state": {"method": "r²SCAN+rVV10", "program": "dft", "energy_above_hull_meV_per_atom": 42, "magnetic_order": "none"}, "notes_on_the_results": {"notes": ["The bands are r²SCAN's, corrected by a fit to HSE06's own levels at 35 k-points. Near the edges the fit misses a point that is left out of it by about 5 meV, on average.", "The bands have a gap of 0.28 eV, against a gap of 0.13 eV in r²SCAN with spin–orbit coupling. HSE06 was made self-consistent on a thin k-mesh, which can widen a narrow gap by about 0.05 eV.", "The sums count the calculated bands' states within 1.2 eV of the band edges, with BoltzTraP2's limit on the Fermi function's argument (fd._FD_XMAX) set to 60. For the second set, our script finds the mean squared velocity at each energy in bins of 0.005 meV, on up to eight randomly shifted k-meshes.", "BoltzTraP2 interpolated the bands from 2,259 k-points that symmetry leaves distinct, and misses further points near the edges by about 1 meV. The crystal's lattice planes lie up to 12.2 Å apart, so each k-point near a band edge was put on a line of 16 across the zone, at right angles to those planes. As a check, the sums were repeated with lines of half as many, and with a Fourier series that is smoother from one line to the next, and on a coarser mesh of the interpolated bands, each time with other random shifts. That changes the given tables of Seebeck coefficients and conductivities by 5% or less, with a coefficient's size taken as at least 86 μV/K and at most 500. Any that it changes by over 5%, or doesn't give, is null, as is an axis's coefficient wherever its conductivity is. So is any mass or power factor that rests on one, or itself changes by over 10%, or whose best doping isn't settled.", "The undoped crystal's own electrons and holes change the coefficient by 10 μV/K or more up to 10¹⁹ per cm³ at 600 K and up to 10¹⁹ at 900 K, and the second set's often at heavier doping and lower temperature too. Those values hang on the gap, and on giving electrons and holes the same relaxation time.", "The remaining notes are on the crystal's structure and ground state.", "The ground state's band edges weren't searched for again with spin–orbit coupling, so its gap with that may be too wide."]}, "run_times": {"this_property": ["r²SCAN single point (20 atoms, 18 k-points): 24 s on 4 vCPUs (AMD EPYC).", "r²SCAN single point (20 atoms, 56 k-points): 14 s on 16 vCPUs (AMD EPYC).", "r²SCAN single point with band energies, 4 runs (20 atoms, 40 k-points): from 20 s (bands at 26 k-points) to 32 s (bands at 86 k-points) on 16 vCPUs (AMD EPYC), summing to 97 s.", "r²SCAN+SOC single point with band energies, 50 runs (20 atoms, 36 k-points): from 35 s (bands at 4 k-points) to 5.8 min (bands at 50 k-points) on 16 vCPUs, summing to 2.2 h.", "Gaussian-process model of a hybrid's correction to the bands, 3 runs: 4 s each on 4 vCPUs (AMD EPYC), summing to 12 s.", "HSE06+SOC single point with band energies, 5 runs (20 atoms, 8 k-points, bands at 6 k-points, light settings): 12 to 16 min each on 8 vCPUs (AMD EPYC), summing to 69 min.", "BoltzTraP2, band interpolation and Boltzmann transport, 4 runs (20 atoms, 16 bands): from 31 s (1,139 irreducible k-points) to 58 s (2,259 irreducible k-points) on 4 vCPUs, summing to 3.1 min.", "Together these used 44 vCPU-hours."]}}